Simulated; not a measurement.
{"formula": "Hf2Zn", "space_group": "I4/mmm", "property": "surface energy and work function", "of": {"face": "(1 0 3)", "termination": "Hf2Zn, with Hf2Zn at 2.44 Å beneath it as cut"}, "method": {"name": "r²SCAN on a slab", "program": "dft", "known_error": "In our r²SCAN tests, work functions were 0.2 eV too low on average and up to 0.7 (37 faces of 16 crystals), and five elements' mean surface energies within 21% of measurement; compounds' are untested."}, "notes": ["The surface stress is rough: in our test on one face of a metal, it went from 0.8 to 1.9 N/m with the mesh and the thickness.", "The cut breaks 20.9 Hf–Hf (3.07 to 3.55 Å), 16.7 Hf–Zn (2.89 Å) and 4.2 Zn–Zn (3.23 Å) bonds per nm², for the two new faces together.", "The slab is bare and stoichiometric. A learned potential (PET-OMat) chose its cut and starting positions, from which r²SCAN relaxed it. A reconstruction may have been missed, and no other thickness was tried.", "The values leave out spin–orbit coupling."], "values": {"surface_energy_J_per_m2": 1.91, "work_function_eV": 4.36, "tensile_surface_stress_averaged_over_directions_N_per_m": 2.0, "outer_atoms_move_out_from_slab_middle_A": {"Hf": -0.06, "Zn": 0.01}}, "structure": {"cell": {"a": 3.234, "c": 11.2}, "sites": [["Hf", "4e", 0, 0, 0.3416], ["Zn", "2a", 0, 0, 0]], "relaxed_in": "r²SCAN", "starting_structure": "a calculated one from the Materials Project", "slab": {"atoms": 18, "thickness_A": 14.7, "surface_cell": {"a": 3.23, "b": 7.58, "gamma": 102.3}}}, "ground_state": {"method": "r²SCAN", "program": "dft", "energy_above_hull_meV_per_atom": 0, "magnetic_order": "none"}, "run_times": {"this_property": ["The learned potential PET-OMat, first guess at the structure, which DFT may not use (3 atoms): 6 s on 4 vCPUs (AMD EPYC).", "The learned potential PET-OMat, screening and relaxations of candidate slabs, 3 runs (at most 112 atoms): from 22 s (1 face) to 75 s (13 faces) on 16 vCPUs (Intel Xeon), summing to 2.3 min.", "r²SCAN relaxation in a fixed cell, 4 runs (cell with vacuum): from 14 s (9 atoms, 144 k-points, 4 steps) to 99 s (30 atoms, 48 k-points, 5 steps) on 16 vCPUs (AMD EPYC), summing to 4.0 min.", "r²SCAN single point, 5 runs: from 39 s (3 atoms, 3,468 k-points) to 66 s (3 atoms, 3,672 k-points) on 4 vCPUs (AMD EPYC), summing to 4.7 min.", "r²SCAN single point, 3 runs (cell with vacuum): from 53 s (18 atoms, 136 k-points) to 76 s (15 atoms, 153 k-points) on 16 vCPUs (AMD EPYC), summing to 3.3 min.", "Together these used 2.9 vCPU-hours.", "These runs were for 4 cuts of its faces together."]}}